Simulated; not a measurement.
{"formula": "TlCuTeSe3", "space_group": "Cmcm", "property": "Bader charges", "method": {"name": "r²SCAN+rVV10, with Bader's analysis of the density", "program": "our DFT code", "known_error": "In our tests on over 100 crystals, our DFT code's and VASP's mean charges of an element differed by 0.01 e in the median, and by about 0.3 e at most, in perchlorates, where our DFT code's match a calculation with all the electrons."}, "notes": ["A Bader charge is not an oxidation state: in a salt it's usually smaller, and in an alloy it also counts how the atoms share the space.", "Our own script averages the atoms' charges, and gives any maximum of the density on a bond between two like atoms of a non-metal or metalloid to those atoms.", "Electrons between the atoms, as in an electride, count as an atom's unless the density has a maximum there.", "The values leave out spin–orbit coupling."], "structure": {"cell": {"a": 4.024, "b": 13.055, "c": 11.18}, "sites": [["Tl", "4c", 0, 0.271, 0.25], ["Cu", "4c", 0, 0.582, 0.25], ["Te", "4a", 0, 0, 0], ["Se", "4c", 0, 0.9681, 0.25], ["Se", "8f", 0, 0.3556, 0.5459]], "relaxed_in": "r²SCAN+rVV10", "starting_structure": "a calculated one from the Alexandria database"}, "values": {"mean_charges_e": {"Tl": 0.55, "Cu": 0.4, "Te": 0.77, "Se": -0.57}, "mean_basin_volumes_Å3": {"Tl": 28.3, "Cu": 13.6, "Te": 22.9, "Se": 27.4}}, "ground_state": {"method": "r²SCAN+rVV10", "program": "our DFT code", "energy_above_hull_meV_per_atom": 24, "magnetic_order": "none"}, "run_times": {"this_property": ["Our DFT code, r²SCAN+rVV10 single point with Bader charges (12 atoms, 288 k-points): 12 s on 16 vCPUs (AMD EPYC)."]}}